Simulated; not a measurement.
{"formula": "La2ZnTiO6", "space_group": "P2_1/c", "property": "doping limits", "method": {"name": "r²SCAN supercells of the charged native defects, at one k-point, corrected for their size, and set against HSE06's band edges", "program": "VASP 6.6.1, with our DFT code for the band edges and the permittivity, and pydefect 0.10.1 for the correction", "known_error": "Where two crystals' limits differed by 0.75 eV or more, the one with the lower value had reached the higher measured carrier density in 26 of 26 p-type pairs, mostly against three oxides, and 36 of 47 n-type ones, and in wide gaps the limits can be too hopeful by 0.7 eV or more."}, "notes": ["The limits are from vacancies of La, Zn, Ti and O; interstitial La, Zn, Ti and O; the antisites O on La, O on Zn, O on Ti, La on O, La on Zn, Zn on O, Ti on O, Ti on La, Ti on Zn, La on Ti, Zn on La and Zn on Ti. Net charges are in brackets, with any spin. With its electrons paired, each is taken at its usual charges, or, if it has none, at growing charges of both signs, up to one that is too great for it, and beyond 4 only as far as its ions' full charges lead. Unpaired electrons are tried where one of those states has a level for them. A listed state needn't be the defect's stable one anywhere in the gap, and at a high charge may include carriers that the host traps beside it. The supercell has 80 atoms, and its images lie 11.1 Å apart. There, at one mean-value k-point, away from Γ, VASP relaxed 157 defect structures with PBEsol, and then, with r²SCAN, each defect's best at each charge that it held. A relaxation stops, often at its first step in the second functional, once it is predicted to gain under 4 meV more in the first or 8 meV in the second, and that gain is counted. One that runs out of steps may have up to 50 meV left. The size correction (after Kumagai and Oba) uses a static permittivity of 37 to 40 by axis.", "A limit is the Fermi level at which the first of these native defects costs nothing, and says nothing of whether a dopant dissolves or is shallow.", "Aligned by the mean electrostatic potential, HSE06's valence-band top lies 0.79 eV below r²SCAN's, and its conduction-band bottom 0.55 eV above r²SCAN's, whose gap is 3.35 eV with the supercell's settings. HSE06 can make a gap this wide too narrow, and both limits too hopeful. In our tests the limits were up to 0.7 eV too hopeful in main-group oxides and nitrides, and the gaps fell shortest in salts, while those of titanates and a tantalate were about right. The chemical potentials are bounded by the crystal's competing phases, calculated in our DFT code with r²SCAN at 0 K, and by O₂ at 1000 K and 1 bar, with free energies from CODATA and the NIST-JANAF tables. Any lower form of its own formula is ignored.", "The remaining notes are on the crystal's structure and ground state.", "In a wide-gap oxide of Ti, V, Nb, Ta, Mo or W, the gap in r²SCAN is typically 0 to 15% below the measured edge of absorption, by our tests."], "values": {"host_band_gap_eV": 4.69, "p_type_limit_above_valence_band_eV": 1.62, "n_type_limit_below_conduction_band_eV": 1.17, "growth_for_these_limits": "the best for each doping"}, "structure": {"cell": {"a": 5.568, "b": 5.629, "c": 9.651, "beta": 125.17}, "sites": [["La", "4e", 0.2572, 0.0387, 0.7492], ["Zn", "2a", 0, 0, 0], ["Ti", "2d", 0.5, 0, 0.5], ["O", "4e", 0.1773, 0.0205, 0.2588], ["O", "4e", 0.2628, 0.7023, 0.0421], ["O", "4e", 0.3433, 0.2192, 0.0446]], "relaxed_in": "r²SCAN", "starting_structure": "a measured one from the Crystallography Open Database"}, "ground_state": {"method": "r²SCAN", "program": "our DFT code", "energy_above_hull_meV_per_atom": 0, "magnetic_order": "none"}, "notes_on_the_results": {"notes": ["p-type limit: 1.62 eV, counted from the valence-band top into the gap. With the Fermi level there, Ti on Zn (2+) costs nothing. This is in the growth that favours p-type doping most, with chemical potentials, counted from the elements at 0 K, of −7.56 eV for La, −2.17 eV for Zn, −8.84 eV for Ti and −1.10 eV for O, in equilibrium with O₂ gas at 1000 K and 1 bar, solid ZnO from the Materials Project and solid La₂O₃ from the Materials Project.", "In that growth, with the Fermi level at the valence-band top, the formation energies, in the order in which the donors would pin it, are −3.24 eV for Ti on Zn (2+), −1.75 eV for the O vacancy (2+), −1.51 eV for Zn on O (4+), −2.06 eV for Ti on O (6+), −1.14 eV for interstitial Ti (4+), −0.91 eV for La on O (5+), −0.12 eV for interstitial Zn (2+), 0.40 eV for Ti on O (5+, spin 1/2), 0.81 eV for Zn on O (3+, spin 1/2), 0.39 eV for Ti on Zn (+, spin 1/2), 0.49 eV for La on Zn (+), 2.12 eV for La on O (4+, spin 1/2), 1.77 eV for interstitial Ti (3+, spin 1/2), 3.33 eV for Ti on O (4+), 3.05 eV for interstitial La (3+), 1.38 eV for the O vacancy (+, spin 1/2), 2.87 eV for Zn on O (2+), 1.55 eV for Ti on La (+), 5.97 eV for La on O (3+), 6.46 eV for Ti on O (3+, spin 1/2), 5.44 eV for O on Zn (2+), 6.89 eV for O on Ti (2+, spin 1), 7.27 eV for interstitial La (2+, spin 1/2), 4.39 eV for O on Zn (+, spin 1/2), 9.99 eV for Ti on O (2+, spin 1), 10.99 eV for La on O (2+, spin 1/2), 6.04 eV for O on Ti (+, spin 3/2), 9.94 eV for O on La (+), 13.62 eV for Ti on O (+, spin 1/2) and 15.32 eV for La on O (+). Where a defect costs more at a greater charge, by these energies it never takes that charge with the Fermi level in the gap. For a lower form of La on O (5+) and a lower form of Ti on O (6+) there is only a rough estimate from PBEsol, by which each would pin the Fermi level later. Ti on Zn (2+) has 6 O at 1.98 Å, where Zn had 6 O at 2.10 Å.", "n-type limit: 1.17 eV, counted from the conduction-band bottom into the gap. With the Fermi level there, Zn on Ti (2−) costs nothing. This is in the growth that favours n-type doping most, with chemical potentials, counted from the elements at 0 K, of −4.47 eV for La, 0.00 eV for Zn, −4.02 eV for Ti and −3.29 eV for O, in equilibrium with elemental Zn, solid La₂TiO₅ from the Materials Project and solid La₂Ti₂O₇ from the Materials Project.", "In that growth, with the Fermi level at the conduction-band bottom, the formation energies, in the order in which the acceptors would pin it, are −2.35 eV for Zn on Ti (2−), −2.07 eV for the Zn vacancy (2−), −3.08 eV for the La vacancy (3−), −3.33 eV for the Ti vacancy (4−), −2.42 eV for O on La (5−), −1.77 eV for O on Zn (4−), −0.30 eV for Zn on La (−), −0.33 eV for O on La (4−, spin 1/2), 0.09 eV for interstitial O (2−), 0.83 eV for the Ti vacancy (3−, spin 1/2), 0.94 eV for O on Zn (3−, spin 1/2), 1.65 eV for O on Ti (4−), 1.36 eV for O on La (3−), 1.04 eV for Zn on Ti (−, spin 1/2), 4.38 eV for O on Ti (3−, spin 1/2), 2.95 eV for O on Zn (2−), 2.22 eV for La on Ti (−), 4.75 eV for O on La (2−, spin 1/2), 2.74 eV for interstitial O (−, spin 1/2), 6.70 eV for Zn on O (2−), 7.63 eV for O on Ti (2−), 10.33 eV for Ti on O (2−), 6.36 eV for O on Zn (−, spin 1/2), 8.72 eV for O on La (−), 10.44 eV for Ti on O (−, spin 1/2) and 10.59 eV for O on Ti (−, spin 1/2). For O on Ti (6−) there is only a rough estimate from PBEsol, by which it would pin the Fermi level later. Zn on Ti (2−) has 6 O at 2.07 to 2.09 Å, where Ti had 6 O at 1.96 Å.", "O on La (3+), O on La (2+), O on Zn (4+), O on Zn (3+), O on Ti (4+) and O on Ti (3+) are left out, since each doesn't hold that charge here, and takes electrons from the valence band or from distant atoms. La on O (−), Zn on O (4−), Zn on O (−), Zn on O (3−), Zn on La (2−), Ti on O (4−) and Ti on O (3−) are left out, since each doesn't hold that charge here, and gives electrons to the conduction band or to distant atoms. Whether a defect holds a charge was tested only in PBEsol or r²SCAN, so a state that is left out might be held with the Fermi level between r²SCAN's band edge and HSE06's. One of the runs for each of O on Zn (4−) and O on Ti (4−) gave no usable energy, so a cheaper form may have been missed. A hole or an electron in a wide orbital that is made of a band's own states is taken to move with that band's edge from r²SCAN to HSE06. The formation energies above include that change, which is 0.55 eV for interstitial La (2+, spin 1/2), 3.16 eV for O on La (+), 1.58 eV for O on Zn (2+), 1.58 eV for O on Ti (2+, spin 1), 0.79 eV for the Ti vacancy (3−, spin 1/2) and 1.10 eV for Zn on O (2−)."]}, "run_times": {"this_property": ["Our DFT code, r²SCAN single point (20 atoms, 36 k-points): 17 s on 4 vCPUs (AMD EPYC).", "Our DFT code, HSE06 single point with band energies (20 atoms, 24 k-points, bands at 5 k-points): 2.1 min on 16 vCPUs (AMD EPYC).", "Our DFT code, r²SCAN single point with band energies (20 atoms, 72 k-points, bands at 4 k-points): 25 s on 4 vCPUs (AMD EPYC).", "Our DFT code, r²SCAN DFPT Γ-point phonons, permittivity and Born charges with their ground state (20 atoms, 36 k-points, further k-points of its own for the field's response): 48 s on 16 vCPUs (AMD EPYC).", "pydefect, finite-size charge corrections, 214 runs: 2 to 6 s each on 4 vCPUs, summing to 8.6 min.", "Its runs, timed or not, include those on the perfect crystal, and any on an element, but not those behind its hull of competing phases."]}}